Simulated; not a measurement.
{"material": "amorphous As₁₆Ge₁₅Te₆₉", "nominal_atomic_percent": {"As": 16.0, "Ge": 15.0, "Te": 69.0}, "how_its_cells_were_made": "A learned potential (a NEP) cooled 6 melts of about 100 atoms (starting temperature 1200 K) at 0.7 K/ps, under 0.3 GPa, and another, PET-MAD, annealed them. VASP, in r²SCAN+rVV10 without spin, then relaxed each glass's atoms and volume at 0 K. The melts were cooled under a load, which was chosen to bring six trial glasses near their measured densities. So fast a quench leaves more disorder than a real glass has, and the composition may really crystallise or unmix.", "cell": "Number 2 of 6. One cell's values scatter about the glass's.", "atoms_in_the_cell": {"As": 16, "Ge": 15, "Te": 69}, "structure": {"method": "A learned potential's quench, last relaxed in r²SCAN+rVV10 by our DFT code.", "cubic_cell_side_angstrom": 15.023, "positions_angstrom": {"As": [[8.2, 12.69, 9.36], [10.08, 12.57, 7.75], [2.28, 3.77, 3.16], [3.33, 4.14, 0.93], [12.31, 5.09, 11.01], [2.56, 13.23, 8.43], [14.59, 12.77, 2.24], [12.87, 9.81, 7.85], [14.5, 4.07, 10.14], [5.91, 5.2, 11.51], [6.8, 2.46, 6.49], [8.33, 7.63, 0.38], [13.04, 5.81, 14.83], [10.77, 10.5, 8.99], [4.86, 12.93, 11.09], [9.4, 2.49, 12.65]], "Ge": [[11.76, 8.96, 5.77], [0.83, 6.69, 2.79], [5.24, 14.13, 14.69], [0.22, 9.42, 10.0], [2.68, 12.63, 12.28], [8.18, 3.69, 3.05], [7.57, 6.81, 4.72], [2.87, 1.18, 6.01], [9.77, 0.88, 4.98], [13.33, 6.02, 7.61], [2.85, 3.06, 12.23], [7.98, 12.98, 2.08], [5.19, 4.17, 5.66], [4.21, 2.83, 9.1], [9.11, 9.85, 3.67]], "Te": [[11.19, 6.42, 9.02], [3.75, 7.95, 5.39], [11.15, 14.57, 14.63], [9.34, 11.05, 1.0], [6.44, 11.76, 7.7], [5.23, 1.95, 12.2], [2.66, 9.94, 2.81], [11.13, 2.76, 10.67], [5.37, 13.09, 2.07], [2.14, 12.4, 1.54], [13.83, 3.48, 7.66], [13.64, 8.96, 12.23], [6.74, 4.05, 8.87], [8.92, 4.47, 5.56], [14.79, 6.53, 12.99], [9.56, 14.89, 12.35], [3.39, 5.15, 10.6], [6.15, 9.08, 1.04], [2.65, 1.21, 3.38], [1.8, 1.39, 10.53], [13.67, 12.12, 6.92], [0.6, 11.1, 5.25], [0.49, 6.92, 8.76], [9.89, 1.34, 7.63], [2.72, 14.63, 14.03], [7.28, 1.29, 4.01], [2.82, 3.73, 6.81], [5.72, 4.91, 3.19], [12.29, 11.85, 10.7], [1.31, 3.5, 14.32], [12.85, 6.66, 5.11], [6.54, 1.44, 14.64], [14.88, 8.88, 1.71], [7.25, 7.15, 10.27], [5.06, 0.42, 7.2], [0.92, 14.79, 7.08], [10.55, 5.51, 13.99], [0.84, 12.76, 10.42], [7.1, 5.31, 15.0], [2.57, 8.86, 11.48], [9.44, 7.13, 2.7], [12.31, 8.03, 0.95], [11.01, 13.7, 4.36], [5.6, 6.36, 7.05], [7.48, 9.1, 12.2], [1.13, 7.01, 5.38], [6.28, 12.27, 13.18], [7.82, 0.31, 9.26], [5.01, 6.48, 13.69], [14.11, 0.24, 1.51], [9.19, 8.71, 6.31], [14.01, 1.65, 11.17], [6.29, 9.43, 3.71], [8.93, 0.29, 1.4], [11.61, 14.24, 9.03], [11.78, 10.39, 3.58], [14.79, 4.3, 2.4], [10.58, 11.35, 12.98], [13.56, 0.81, 4.22], [2.98, 6.73, 1.27], [13.55, 11.63, 0.08], [8.44, 12.59, 4.66], [2.57, 10.86, 7.21], [10.33, 8.77, 12.08], [13.9, 13.78, 13.41], [4.84, 10.66, 9.77], [2.26, 10.48, 13.7], [11.0, 2.77, 14.7], [11.51, 2.78, 4.42]]}}, "density": {"method": "The volume that VASP's r²SCAN+rVV10 gave after the learned potential's quench.", "known_error": "It was about 4% under the measured density in 32 chalcogenide glasses and films.", "g_per_cm3": 5.43}, "thermal_conductivity": {"method": "Calculated by the harmonic theory of Allen and Feldman, in r²SCAN+rVV10 without spin, by our plane-wave PAW DFT code. That relaxed the cell's atoms again at its volume, to 0.003 eV/Å, and found its force constants by perturbation theory, at 300 eV and Γ. They were interpolated to 4×4×4 wavevectors. The long-ranged forces of the Born charges are left out in this cell, where the filled and empty levels at that k-point, which may be a defect's, lie within 0.5 eV, and the levels there are smeared by 0.05 eV. A mode's diffusivity sums its couplings to the others by the heat flux, and we gave that sum's delta function a Gaussian's standard deviation of 0.28 meV, which is four spacings of the lower half of the modes. The modes have Bose–Einstein statistics, and the structure is frozen at every temperature. Anharmonicity, the long free paths of sound waves, any electrons' heat and a film's interfaces are left out.", "known_error": "It usually reads low, and it failed its check on changes. For about 35 chalcogenide glasses and films at room temperature, it gave a median of about 0.75 of the measured value, and 0.6 to 1.15 for eight in ten. Most bulk selenides read about 0.7, as did Ge₂Sb₂Te₅, the best-measured film, while one laboratory's films and two Te-rich glasses mostly read high. It followed the changes among bulk Ge–Ga–Se glasses, but among like tellurides it did worse than assuming none. Other temperatures are unchecked, and many such glasses soften or crystallise below 600 K.", "cautions": ["Some of these results are doubtful; see the notes after them."], "at_300_k_w_per_m_k": 0.135, "along_x_y_and_z_at_300_k_w_per_m_k": [0.13, 0.135, 0.14], "by_temperature_w_per_m_k": {"100 K": 0.127, "150 K": 0.132, "200 K": 0.133, "250 K": 0.134, "300 K": 0.135, "400 K": 0.135, "500 K": 0.135, "600 K": 0.136}, "notes_on_the_results": {"cautions": ["In this cell, some interpolated modes away from Γ are imaginary, and are left out."]}}, "run_times": ["r²SCAN+rVV10 relaxation, perturbation theory and Allen–Feldman sums in our DFT code (100 atoms): 5,045 s on 16 vCPUs (AMD EPYC)."]}